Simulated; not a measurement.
{"formula": "SrCd2Sb2", "space_group": "P-3m1", "property": "relaxed structure and ground state", "method": {"name": "optB86b-vdW", "program": "VASP 6.6.1", "in_general": "The crystal is relaxed with density functional theory in VASP, a plane-wave PAW code, using optB86b-vdW, a nonlocal van der Waals functional, with spin. DFT starts from a learned potential's guess (PET-MAD or PET-OMat) where that lies near the starting structure, and from the starting structure too where the guess goes far. A few collinear magnetic orders are tried wherever a moment survives, and the relaxation keeps the starting symmetry unless such an order lowers it. All this is at 0 K, for perfectly ordered crystals, without zero-point energy, spin–orbit coupling or a Hubbard U. VASP gives the energies, forces and stresses, and our own optimiser moves the atoms and the cell, with the stress corrected for the finite cutoff."}, "values": {"volume_Å3_per_atom": 30.27, "density_g_per_cm3": 6.1, "formation_energy_eV_per_atom": -0.517, "band_gap_eV": 0.0, "magnetic_order": "none"}, "structure": {"cell": {"a": 4.742, "c": 7.772}, "sites": [["Sr", "1a", 0, 0, 0], ["Cd", "2d", "1/3", "2/3", 0.3683], ["Sb", "2d", "1/3", "2/3", 0.7523]], "relaxed_in": "optB86b-vdW", "starting_structure": "a measured one from the Crystallography Open Database", "before_relaxation": {"space_group": "P-3m1", "cell": {"a": 4.709, "c": 7.822}, "sites": [["Sr", "1a", 0, 0, 0], ["Cd", "2d", "1/3", "2/3", 0.3692], ["Sb", "2d", "1/3", "2/3", 0.7492]]}}, "measured": ["Measured at an unlisted temperature: a = 4.709 Å and c = 7.822 Å (Zeitschrift für Naturforschung B 33, 382, 1978; COD 7221362). The relaxed volume is 0.8% larger. In the measured cell, the relaxed fractional coordinates put every atom within 0.03 Å of its measured place."], "notes_on_the_results": {"notes": ["Relaxed SrCd₂Sb₂: space group P-3m1, 5 atoms in the primitive cell, 30.27 Å³ per atom, 6.10 g/cm³", "Neighbours: Sr has 6 Sb at 3.35 Å and 6 Cd at 3.96 Å. Cd has 4 Sb (3 at 2.89 and 1 at 2.98 Å), 3 Cd at 3.42 Å and 3 Sr at 3.96 Å. Sb has 4 Cd (3 at 2.89 and 1 at 2.98 Å) and 3 Sr at 3.35 Å.", "Formation energy: −0.517 eV per atom, from fcc Sr (space group Fm-3m), hcp Cd (space group P6_3/mmc) and rhombohedral Sb (space group R-3m).", "Magnetism: no moments. No lower state came from starting with parallel spins.", "Band gap (optB86b-vdW): none, as the valence and conduction bands overlap, by at least 0.04 eV. The density of states at the Fermi level, averaged over about 0.1 eV, is under 0.02 per eV per atom."]}, "run_times": {"this_calculation": ["VASP, optB86b-vdW single point, 4 runs (5 atoms): from 23 s (36 k-points, spin-polarised, light settings) to 64 s (375 k-points) on 16 vCPUs, summing to 2.7 min.", "The learned potential PET-OMat, finite-difference Hessian to precondition DFT's relaxation, 2 runs (5 atoms): 9 s each on 4 vCPUs (AMD EPYC).", "VASP, optB86b-vdW relaxation, 2 runs (5 atoms, 3 steps): 83 s (196 k-points) and 3.4 min (75 k-points) on 16 vCPUs (AMD EPYC).", "VASP, optB86b-vdW single point with band energies (5 atoms, 375 k-points, bands at 483 k-points): 4.0 min on 16 vCPUs (Intel Xeon).", "Together these used 3.1 vCPU-hours."]}}